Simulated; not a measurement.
{"formula": "LiTiO2", "space_group": "Fddd", "property": "electric field gradients and quadrupole couplings", "method": {"name": "r²SCAN+U (U = 1.4 eV on Ti)", "program": "dft", "known_error": "In our tests on 74 crystals, none a known magnet or with a U, 83 quadrupole couplings lay typically 10% from the measured ones, but small ones can be far off, and in four salts with nearly degenerate d orbitals Fe's Mössbauer splittings were mostly 1.6 to 3 times too large."}, "notes": ["The gradients are for atoms at rest. Vzz is the tensor's principal value of largest size. A coupling is the size of eQVzz/h, for the isotope's tabulated quadrupole moment Q (Stone, IAEA, INDC(NDS)-0833, 2021).", "The gradients are those of the magnetic state, whose order, uneven filling of the orbitals or slight distortion can give a site a gradient or an asymmetry that the structure's symmetry forbids. Where it makes a site's atoms differ, the largest is given. An NQR line leaves out the hyperfine field of that order, which would split it.", "The remaining notes are on the crystal's structure and ground state.", "r²SCAN+U can choose the wrong magnetic order, or give one to a crystal that really has none.", "A U can give moments to a compound with one d electron that really has none, as it does the metal SrVO₃, and VO₂, whose ions really pair.", "With a U, an order of the d orbitals can distort a crystal far more than it really does."], "caution": "The crystal's structure or ground state is in some doubt; see the notes after the results.", "values": {"sites": {"Li": {"Vzz_1e21_V_per_m2": 0.137, "asymmetry": 0.17, "isotope": "7Li", "quadrupole_coupling_size_MHz": 0.132, "highest_NQR_line_MHz": 0.067}, "Ti": {"Vzz_1e21_V_per_m2": 6.96, "asymmetry": 0.39, "Vzz_axis": "along b", "isotope": "49Ti", "quadrupole_coupling_size_MHz": 41.6, "highest_NQR_line_MHz": 8.77}, "O": {"Vzz_1e21_V_per_m2": -1.79, "asymmetry": 0.44, "isotope": "17O", "quadrupole_coupling_size_MHz": 1.11, "highest_NQR_line_MHz": 0.32}}}, "structure": {"origin_choice": 2, "cell": {"a": 5.734, "b": 5.816, "c": 8.749}, "sites": [["Li", "8a", 0.125, 0.125, 0.125], ["Ti", "8b", 0.125, 0.125, 0.625], ["O", "16g", 0.125, 0.125, 0.3836]], "relaxed_in": "r²SCAN+U (U = 1.4 eV on Ti)", "starting_structure": "a calculated one from the Materials Project"}, "ground_state": {"method": "r²SCAN+U", "program": "dft", "energy_above_hull_meV_per_atom": 7, "magnetic_order": "antiferromagnetic"}, "notes_on_the_results": {"notes": ["The remaining notes are on the crystal's structure and ground state.", "The crystal's relaxation began in space group I4_1/amd with 8 atoms in the primitive cell, and didn't keep that symmetry.", "The crystal lies 7 meV per atom above another structure of this formula, one from the Materials Project in space group C2/c.", "The electrons with a U may settle in several states, and this is the lowest that a search found in this cell."]}, "run_times": {"this_property": ["r²SCAN+U single point with electric field gradients (16 atoms, 280 k-points, spin-polarised): 25 s on 16 vCPUs (AMD EPYC)."]}}